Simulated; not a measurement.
{"formula": "VNiIrGa", "space_group": "I-4m2", "property": "Bader charges", "method": {"name": "r²SCAN, with Bader's analysis of the density", "program": "our DFT code", "known_error": "In our tests on over 100 crystals, our DFT code's and VASP's mean charges of an element differed by 0.01 e in the median, and by about 0.3 e at most, in perchlorates, where our DFT code's match a calculation with all the electrons."}, "notes": ["A Bader charge is not an oxidation state: in a salt it's usually smaller, and in an alloy it also counts how the atoms share the space.", "Our own script averages the atoms' charges, and gives any maximum of the density on a bond between two like atoms of a non-metal or metalloid to those atoms.", "Electrons between the atoms, as in an electride, count as an atom's unless the density has a maximum there.", "The values leave out spin–orbit coupling.", "The remaining notes are on the crystal's structure and ground state.", "r²SCAN can give a metal moments that are too large, or that the real one lacks, and can choose the wrong order."], "values": {"mean_charges_e": {"V": 1.2, "Ni": -0.2, "Ir": -1.38, "Ga": 0.38}, "mean_basin_volumes_Å3": {"V": 9.3, "Ni": 11.7, "Ir": 19.3, "Ga": 11.4}}, "structure": {"cell": {"a": 3.834, "c": 7.029}, "sites": [["V", "2a", 0, 0, 0], ["Ni", "2c", 0, 0.5, 0.25], ["Ir", "2d", 0, 0.5, 0.75], ["Ga", "2b", 0, 0, 0.5]], "relaxed_in": "r²SCAN", "starting_structure": "a calculated one from the Alexandria database"}, "ground_state": {"method": "r²SCAN", "program": "our DFT code", "energy_above_hull_meV_per_atom": 28, "magnetic_order": "ferromagnetic"}, "run_times": {"this_property": ["Our DFT code, r²SCAN single point with Bader charges (4 atoms, 4,608 k-points, spin-polarised): 1.8 min on 4 vCPUs (AMD EPYC)."]}}